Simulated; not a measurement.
{"formula": "LaMg11Zn", "space_group": "C2/m", "property": "optical response and colour of a metal", "method": {"name": "r²SCAN", "program": "dft", "known_error": "In our tests on 21 metals, its reflectance near 633 nm missed the measured one by 4 percentage points in the median, but by 19 to 28 in copper, TiN and AuAl₂, and in an earlier test by 38 in VN."}, "notes": ["The spectrum is that of independent particles, without local fields or spin–orbit coupling. The free electrons' damping isn't calculated, but taken as 0.1 eV. The transitions between bands are smeared by 0.1 eV, and their lifetimes, which would smooth peaks and dips, are left out.", "A reflectance is a flat surface's at normal incidence, and the colour is that of its mirror reflection in daylight. They and ε are means over polarisations. The film is free-standing and has that mean ε, and the sunlight is AM1.5G. The sphere is far smaller than the wavelength, and a value for a range is a mean over photon energy. The dip is the lowest clear local minimum from 390 to 750 nm, and its place is only rough.", "r²SCAN misplaces the f levels of La, so the transitions from or to them are unreliable.", "The lowest plasmon is taken as the first energy at which ε₁ rises through zero with an ε₂ under 2, or under 5 if that zero is sharp. The strongest peak of energy loss can lie far higher. Over 8 eV ε₁ often grazes zero, so the plasmon can be many eV wide, and another zero could have counted. Its energy hasn't been tested against measurement."], "structure": {"cell": {"a": 5.775, "b": 14.478, "c": 7.718, "beta": 111.1}, "sites": [["La", "2a", 0, 0, 0], ["Mg", "2c", 0, 0, 0.5], ["Mg", "4e", 0.25, 0.25, 0], ["Mg", "8j", 0.1014, 0.3951, 0.2197], ["Mg", "8j", 0.18, 0.1735, 0.357], ["Zn", "2d", 0, 0.5, 0.5]], "relaxed_in": "r²SCAN", "starting_structure": "a calculated one from the Alexandria database"}, "values": {"unscreened_plasma_energy_of_free_electrons_eV": 4.23, "least_unscreened_plasma_energy_over_polarisations_eV": 3.46, "polarisation_of_plasmon_and_onset": "in the direction in which the crystal conducts best", "lowest_plasmon_eV": 11.01, "interband_onset_eV": null, "reflectance_percent": {"450 nm": 75, "550 nm": 76, "633 nm": 78, "650 nm": 78}, "permittivity_at_633_nm": {"ε1": -23, "ε2": 20}, "dip_in_reflectance": {"wavelength_nm": 510, "reflectance_percent": 74}, "interband_ε2": {"0.5 eV": 89, "0.75 eV": 70, "1 eV": 58, "1.25 eV": 57, "1.5 eV": 42, "2 eV": 19, "3 eV": 8.3, "5 eV": 1.5}, "plasmonic_quality_−ε1/ε2_at_633_nm": 1.1, "colour_CIELAB": {"L*": 90, "a*": 2, "b*": 1, "C*": 2}, "sunlight_absorbed_by_an_opaque_piece_percent": 24, "daylight_through_a_10_nm_film_percent": 21, "width_of_hyperbolic_range_eV": 0.0, "absorption_of_a_small_sphere_in_water_um2_per_um3": {"400 to 700 nm": 11, "700 to 1350 nm": 2.6}, "mean_interband_ε2_from_800_to_2500_nm": 62}, "ground_state": {"method": "r²SCAN", "program": "dft", "energy_above_hull_meV_per_atom": 2, "magnetic_order": "none"}, "notes_on_the_results": {"notes": ["The free electrons' plasma energy is 4.23 eV (5.4 at 3° from a, 3.5 along b and 3.5 nearly perpendicular to the ab plane). The plasmon is given for light polarised in the direction in which the crystal conducts best. With the transitions between bands, the lowest plasmon lies at 11.01 eV, where that polarisation's ε₁ rises through zero and ε₂, with the free electrons' part, is 0.13.", "For light polarised in the direction in which the crystal conducts best, the ε₂ of the transitions between bands is already over 1 at 0.3 eV, the lowest energy that is looked at, so no onset is given. A clear window, in which it stays under 1 just above the plasmon, is looked for only where the plasmon lies under 5 eV.", "At 633 nm, depending on the polarisation, the reflectance runs from 77 to 80%, a contrast of 3 points.", "The absorption of a small sphere of it in water has no strong, clear peak between 0.5 and 5 eV, but rises to 238 μm² per μm³ by 5 eV. The sphere's plasmon needs ε₁ near −3.5 and a small ε₂."]}, "run_times": {"this_property": ["r²SCAN single point with independent-particle optics (13 atoms, 240 k-points, 97 empty bands, k·p interpolation between the k-points): 19 min on 16 vCPUs (AMD EPYC)."]}}